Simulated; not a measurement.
{"formula": "RbCoF3", "space_group": "Pm-3m", "property": "a calculation that gave no result", "of": "the optical frequencies, with the atoms that move in each", "method": {"name": "lattice dynamics at Γ, starting from the crystal as relaxed in vdW-DF-cx", "program": "VASP 6.6.1", "in_general": "The harmonic frequencies at the zone centre of the primitive cell are calculated in the ground state's own method and magnetic order, for a metal or an insulator. They leave out the longitudinal shift, anharmonicity and the rest of the zone, so they can't show that a crystal is stable. Against 15 or more crystals' measurements, r²SCAN's and HSE06's highest frequency was typically 2 or 3% off, more if soft. Our DFT code gives the force constants, or VASP the forces on displaced atoms, from which our own scripts take them. The scripts impose the crystal's symmetry and the acoustic sum rule, and find the modes."}, "notes": ["Its times may leave out other runs that it had begun."], "structure": {"cell": {"a": 4.109}, "sites": [["Rb", "1a", 0, 0, 0], ["Co", "1b", 0.5, 0.5, 0.5], ["F", "3c", 0, 0.5, 0.5]], "relaxed_in": "vdW-DF-cx", "starting_structure": "a calculated one from the Materials Cloud three-dimensional crystals database, as copied in the data set Massive Atomic Diversity"}, "notes_on_the_results": {"notes": ["VASP's electrons settled in a metallic state, which needn't be their lowest."]}, "run_times": {"this_calculation": ["VASP, vdW-DF-cx forces in one displaced cell for Γ phonons (10 atoms, 7×7×7 k-mesh, spin-polarised): 20 min on 16 vCPUs (AMD EPYC).", "VASP, vdW-DF-cx forces in one displaced cell for Γ phonons, unfinished (10 atoms, 7×7×7 k-mesh, spin-polarised): 19 min on 16 vCPUs (AMD EPYC).", "Together these used 10 vCPU-hours."]}}